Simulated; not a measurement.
{"formula": "HfAl2", "space_group": "P6_3/mmc", "property": "phonon-limited electrical resistivity", "method": {"name": "An attempt at harmonic phonons and their coupling to the electrons by linear response in r²SCAN, without spin–orbit coupling, and then at the Boltzmann equation, whose result our own script scales to the converged plasma energy", "program": "dft"}, "notes": ["The DFT code relaxed the crystal again in r²SCAN, where its volume is the same. Linear response gave its harmonic phonons and their coupling to the electrons, on a mesh that stands for a supercell 16 Å wide. The electrons' smearing of 0.4 eV, with which the phonons were calculated, can hide a weak charge-density wave. For the sums over the Fermi surface, the phonons and their coupling were interpolated onto a much denser mesh."], "caution": "Some of these results are doubtful; see the notes after them.", "structure": {"cell": {"a": 5.232, "c": 8.645}, "sites": [["Hf", "4f", "1/3", "2/3", 0.0643], ["Al", "2a", 0, 0, 0], ["Al", "6h", 0.8292, 0.6584, 0.25]], "relaxed_in": "r²SCAN", "starting_structure": "a calculated one from the Materials Project"}, "values": {"resistivity_300K_microohm_cm": null}, "ground_state": {"method": "r²SCAN", "program": "dft", "energy_above_hull_meV_per_atom": 0, "magnetic_order": "none"}, "notes_on_the_results": {"notes": ["No value is given. Its Fermi surface has features that are too fine for the mesh. There were 2 runs, in which the phonons' mesh, the k-points and the Fermi surface's mesh stood for supercells of the following widths. At 16, 31 and 94 Å, the Fermi surface wasn't well resolved, and λ was 0.22. At 16, 31 and 126 Å, the same happened. No larger mesh was tried, by our limits on a calculation's memory and time.", "The run's numbers follow all the same. They may be far off.", "By the Boltzmann equation, phonons give a perfect crystal 32.0 μΩ cm at 300 K, as the inverse of its mean conductivity. It is 34.5 in the plane of a and b, and 27.8 along c.", "Carriers, in r²SCAN: a plasma energy of 2.17 eV, 0.37 states per eV per atom at the Fermi level, and a root mean square speed of 0.29 × 10⁶ m/s. The plasma energy is a root mean square over directions. It is 2.00 in the plane of a and b, and 2.48 along c. The density of states is averaged over much less than 0.1 eV, and a mean over that range differs from it.", "Scattering: λ = 0.22, and λ_tr = 0.26 with each collision counted by how much it turns the current. Half of λ_tr comes from phonons under 15.8 meV. The lifetime, by Drude's formula, is 32.4 fs.", "In μΩ cm, the resistivity is 1207 λ_tr over the square of the plasma energy in eV, times 0.94 for how fully 300 K excites the phonons, and times 0.52 for the rest: the current favours the states that scatter least, and the bands change within kT of the Fermi level. With only the temperature and the phonons' excitation changed, as in Ziman's formula, it rises by 0.376% per K at 300 K, and falls to 4.49 μΩ cm at 77 K, where that formula errs high. Half of the resistivity at 77 K comes from phonons under 15.3 meV.", "The mean free path, weighted by the current, is 14.6 nm. A square wire 8 nm wide along c, the best of three directions at right angles, would have 57.9 μΩ cm, if its walls scatter every electron diffusely. Wires in other directions may differ: in our two tests on cubic metals, they gave up to 7% more in NiAl, and about twice as much in ReO₃.", "By Drude's formula, the resistivity is scaled from the plasma energy on the Fermi surface's mesh to the converged one. The mean free path isn't scaled, and its change with the mesh isn't given. With an eighth of the points on the mesh for the Fermi surface, the resistivity comes out within 1%, and the wire's differs by 1%. The density of states on the mesh for the Fermi surface is 43% above the converged one, so λ is probably about as much too high. The figure that is given for the states at the Fermi level is the converged one, and not the mesh's. These numbers are from the run at 16, 31 and 126 Å. At q = (0.5, 0, 0) and q = (0.5, 0, 0.5) in the reciprocal axes of the cell that is given, where a distortion would double the primitive cell, the phonons are merely interpolated, so an instability there could be missed.", "The remaining notes are on the crystal's structure and ground state.", "Learned potentials relaxed some other structures of this formula and put them higher, and DFT didn't calculate them, so one may still be lower."], "on_the_method": {"known_error": "In our tests it gave 0.35 to 1.6 times the measured resistivities of 37 compounds, and typically 0.85 times. Those runs had passed the checks that this one failed."}}, "run_times": {"this_property": ["r²SCAN single point, 2 runs (12 atoms): 3 s (75 k-points) and 28 s (600 k-points) on 4 vCPUs.", "r²SCAN relaxation (12 atoms, 245 k-points, 3 steps): 8 s on 4 vCPUs (Intel Xeon 6975P-C).", "r²SCAN DFPT electron–phonon coupling with its ground state, Boltzmann resistivity and Eliashberg equations, 2 runs (12 atoms, 144 k-points, 18-point q-mesh): 11 min (3,888-point fine k- and q-mesh) and 11 min (9,216-point fine k- and q-mesh) on 60 vCPUs (Intel Xeon).", "Together these used 22 vCPU-hours."]}}